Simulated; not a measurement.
{"formula": "MgS", "space_group": "P6_3mc", "property": "orbital make-up of the electronic states", "method": {"name": "r²SCAN, with Löwdin's projections of the states", "program": "our DFT code", "known_error": "In our tests on 61 crystals, our DFT code and VASP agreed within 0.05 eV on a centre and 1 point on a share nine times in ten, but another choice of orbitals often changes a share by 10 to 60% of itself, and typically moves a centre by 0.1 eV, or by 0.3 for an early metal's d and 0.7 for a metal's p."}, "notes": ["Our DFT code projects the states on free atoms' orbitals, made orthogonal by Löwdin's method, and our own script averages over energy, so counts and shares are approximate.", "A shell's centre is the mean energy of the middle 80% of its filled states, over all its element's atoms, and its marks are the means around their 10% and 90% points. Its count includes its share of the bonds, so a formally empty shell has one too.", "Energies are from the valence-band top, and states are counted down to −17 eV. A shell may have gaps between its marks, so its centre is a mean and needn't be a level. Weight in a distant band can pull a mark far out, and the centre too.", "The shares of the highest filled and the lowest empty state are means over any states that are degenerate with them. Those within 0.3 eV can differ, since a flatter band nearby can outweigh that state.", "The remaining notes are on the crystal's structure and ground state.", "The gap in r²SCAN is typically 20 to 30% too narrow, by our tests."], "caution": "Some of these results are doubtful; see the notes after them.", "structure": {"cell": {"a": 4.015, "c": 13.002}, "sites": [["Mg", "2a", 0, 0, 0], ["Mg", "2b", "1/3", "2/3", 0.2491], ["S", "2a", 0, 0, 0.311], ["S", "2b", "1/3", "2/3", 0.0607]], "relaxed_in": "r²SCAN", "starting_structure": "a calculated one from the Alexandria database"}, "values": {"filled_shells": {"S 3p": {"electrons_per_atom": 5.5, "centre_eV": -1.29, "lower_mark_eV": -2.7, "upper_mark_eV": -0.4}}, "shares_within_0.3_eV_of_the_valence_band_top_percent": {"S 3p": 98, "the rest": 2}, "shares_within_0.3_eV_of_the_conduction_band_bottom_percent": {"S 3p": 3, "the rest": 97}, "shares_of_the_highest_filled_state_percent": {"S 3p": 98, "the rest": 2}, "shares_of_the_lowest_empty_state_percent": {"the rest": 100}}, "ground_state": {"method": "r²SCAN", "program": "our DFT code", "energy_above_hull_meV_per_atom": 27, "magnetic_order": "none"}, "notes_on_the_results": {"notes": ["The rest of the states lies in shells that aren't named, such as most elements' outer s, or in no orbital, as between the atoms. At the conduction-band bottom it is so large that the named shells are a poor description. Most metals' empty p shells aren't projected on, so their neighbours' counts and shares take in part of that weight.", "The remaining notes are on the crystal's structure and ground state.", "The crystal lies 27 meV per atom above another structure of this formula, a measured one (COD 9008672) in space group Fm-3m."]}, "run_times": {"this_property": ["Our DFT code, r²SCAN single point with density of states (8 atoms, 147 k-points, 1,280-point k-mesh for the density of states): 9 s on 16 vCPUs (AMD EPYC)."]}}